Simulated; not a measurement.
{"formula": "Li2CePuF8", "space_group": "I-4", "property": "a calculation that gave no result", "of": {"calculation": "a fit to the energies of spin orders", "settings": {"transition": "Curie"}}, "method": {"name": "a fit to the energies of spin orders, for the crystal as relaxed in r²SCAN+U (U = 1 eV on Ce and 1 eV on Pu)", "program": "The DFT code for the ground state"}, "notes": ["The remaining notes are on the crystal's structure and ground state.", "In our tests on UO₂, CeO₂ and CeF₃, the gap in r²SCAN+U was about 1 to 3 eV too narrow (against the measured gaps in Chen and Kaltsoyannis, J. Phys. Chem. C 126, 11426, 2022; Lukens et al., Chemical Science, 2023; and Itoh et al., Journal of Luminescence, 2009).", "r²SCAN+U can choose the wrong magnetic order, or give one to a crystal that really has none."], "caution": "The crystal's structure or ground state is in some doubt; see the notes after the results.", "structure": {"cell": {"a": 5.285, "c": 11.456}, "sites": [["Li", "2a", 0, 0, 0], ["Li", "2c", 0, 0.5, 0.25], ["Ce", "2b", 0, 0, 0.5], ["Pu", "2d", 0, 0.5, 0.75], ["F", "8g", 0.1565, 0.2275, 0.3306], ["F", "8g", 0.1544, 0.7286, 0.9189]], "relaxed_in": "r²SCAN+U (U = 1 eV on Ce and 1 eV on Pu)", "starting_structure": "a calculated one from the Alexandria database"}, "ground_state": {"method": "r²SCAN+U", "program": "dft", "energy_above_hull_meV_per_atom": 40, "magnetic_order": "ferromagnetic", "kind_of_order_is_decided_in_this_method": false}, "notes_on_the_results": {"notes": ["The calculation in r²SCAN+U (U = 1 eV on Ce and 1 eV on Pu) gave no ordering temperature. The couplings were to be fitted to the energies of collinear orders. 14 runs were made, in cells of up to 24 atoms, of which 5 are left out, for moments that changed their sizes or directions. The k-meshes have 32 to 75 points. The order's distortion, which is averaged out of the structure, is left out of these runs too. It lowers the calculated order, so the model can understate that order's stability and its ordering temperature. That leaves too few to fix the couplings, so there are no values. Spins that turn over or change size with their order don't follow a Heisenberg model.", "The remaining notes are on the crystal's structure and ground state.", "The ground state's moments on plutonium are the spins alone, without the orbital moments that spin–orbit coupling brings. The real moments on plutonium, and their order, may be quite different, or they may vanish.", "The magnetic order is undecided, since the lowest states are too close to rank with confidence.", "The magnetic order is in doubt, since the runs that ranked the orders may have filled the orbitals differently.", "An order of the f orbitals strains the crystal by up to 0.4% and shifts atoms by up to 0.03 Å, which is averaged out in the structure that is given."]}, "run_times": {"this_calculation": ["r²SCAN+U single point, 2 runs (12 atoms, 75 k-points, spin-polarised): 16 to 20 min each on 4 vCPUs (Intel Xeon).", "r²SCAN+U single point, 12 runs (24 atoms, spin-polarised): from 84 s to 15 min (both of those: 32 k-points) on 16 vCPUs, summing to 76 min.", "r²SCAN+U single point, with its SCF unconverged, 4 runs (24 atoms, spin-polarised): from 3.0 min (32 k-points) to 4.7 min (36 k-points) on 16 vCPUs (Intel Xeon), summing to 14 min.", "r²SCAN+U single point, with its SCF unconverged, 3 runs (24 atoms, 36 k-points, spin-polarised): 16 to 19 min each on 4 vCPUs (Intel Xeon), summing to 53 min.", "Together these used 30 vCPU-hours."]}}